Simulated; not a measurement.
{"formula": "Rh2SnSi", "space_group": "P2_1/c", "property": "optical response and colour of a metal", "method": {"name": "r²SCAN", "program": "dft", "known_error": "In our tests on 21 metals, its reflectance near 633 nm missed the measured one by 4 percentage points in the median, but by 19 to 28 in copper, TiN and AuAl₂, and in an earlier test by 38 in VN."}, "notes": ["The spectrum is that of independent particles, without local fields or spin–orbit coupling. The free electrons' damping isn't calculated, but taken as 0.1 eV. The transitions between bands are smeared by 0.1 eV, and their lifetimes, which would smooth peaks and dips, are left out.", "A reflectance is a flat surface's at normal incidence, and the colour is that of its mirror reflection in daylight. They and ε are means over polarisations. The film is free-standing and has that mean ε, and the sunlight is AM1.5G. The sphere is far smaller than the wavelength, and a value for a range is a mean over photon energy.", "The lowest plasmon is taken as the first energy at which ε₁ rises through zero with an ε₂ under 2, or under 5 if that zero is sharp. The strongest peak of energy loss can lie far higher. Over 8 eV ε₁ often grazes zero, so the plasmon can be many eV wide, and another zero could have counted. Its energy hasn't been tested against measurement."], "structure": {"cell": {"a": 7.162, "b": 6.35, "c": 5.648, "beta": 90.12}, "sites": [["Rh", "4e", 0.0912, 0.2072, 0.0069], ["Rh", "4e", 0.3199, 0.7152, 0.4876], ["Sn", "4e", 0.3829, 0.102, 0.291], ["Si", "4e", 0.1131, 0.5533, 0.1925]], "relaxed_in": "r²SCAN", "starting_structure": "a guess, made by putting other elements into another crystal's structure, and relaxing or resizing it with learned potentials"}, "values": {"unscreened_plasma_energy_of_free_electrons_eV": 3.83, "least_unscreened_plasma_energy_over_polarisations_eV": 2.61, "polarisation_of_plasmon_and_onset": "in the direction in which the crystal conducts best", "lowest_plasmon_eV": 19.04, "interband_onset_eV": null, "reflectance_percent": {"450 nm": 46, "550 nm": 47, "633 nm": 47, "650 nm": 47}, "permittivity_at_633_nm": {"ε1": 7.6, "ε2": 18}, "interband_ε2": {"0.5 eV": 46, "0.75 eV": 26, "1 eV": 15, "1.25 eV": 17, "1.5 eV": 17, "2 eV": 18, "3 eV": 15, "5 eV": 11}, "colour_CIELAB": {"L*": 74, "a*": -1, "b*": 1, "C*": 1}, "sunlight_absorbed_by_an_opaque_piece_percent": 49, "daylight_through_a_10_nm_film_percent": 26, "width_of_hyperbolic_range_eV": 0.0, "absorption_of_a_small_sphere_in_water_um2_per_um3": {"400 to 700 nm": 13, "700 to 1350 nm": 5.9}, "mean_interband_ε2_from_800_to_2500_nm": 22}, "ground_state": {"method": "r²SCAN", "program": "dft", "energy_above_hull_meV_per_atom": 0, "magnetic_order": "none"}, "notes_on_the_results": {"notes": ["The free electrons' plasma energy is 3.83 eV (5.2 along a, 3.2 along b and 2.6 along c). The plasmon is given for light polarised in the direction in which the crystal conducts best. That polarisation's ε₁ first rises through zero at 1.74 eV, but with an ε₂ of 14 that is too damped to count as a plasmon. The lowest zero that is sharp, or has little loss, is the plasmon at 19.04 eV.", "For light polarised in the direction in which the crystal conducts best, the ε₂ of the transitions between bands is already over 1 at 0.3 eV, the lowest energy that is looked at, so no onset is given. A clear window, in which it stays under 1 just above the plasmon, is looked for only where the plasmon lies under 5 eV.", "At 633 nm, by axis, ε is 1.8 + 14i nearly perpendicular to the bc plane, 7.0 + 27i along b and 14 + 12i at 4° from c. Depending on the polarisation, the reflectance runs from 41 to 55%, a contrast of 14 points.", "The absorption of a small sphere of it in water has no strong, clear peak between 0.5 and 5 eV, but rises to 41 μm² per μm³ by 5 eV. The sphere's plasmon needs ε₁ near −3.5 and a small ε₂.", "From 0.82 eV to 1.73 eV, ε₁ is negative for one polarisation and positive for another, and that is the widest of several such stretches. But to count as hyperbolic it has to be larger in size than ε₂ in both, and no such range is 0.05 eV wide. Within that stretch it comes nearest at 1.14 eV, where ε is −12 + 16i along a and 8.2 + 11i along c."]}, "run_times": {"this_property": ["r²SCAN single point with independent-particle optics (16 atoms, 240 k-points, 120-point k-mesh for the optics, 223 bands, k·p interpolation between the k-points): 1.9 min on 16 vCPUs (Intel Xeon)."]}}